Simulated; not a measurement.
{"formula": "ZnSnO3", "space_group": "R3c", "property": "point defect", "of": {"defect": "Sn vacancy"}, "method": {"name": "HSE06 supercell at one k-point, with the atoms held where r²SCAN left them after a search in PBEsol, and corrected for its size", "program": "VASP 6.6.1, with our DFT code for the band gap and the permittivities, and pydefect 0.10.1 for the correction", "known_error": "This sort of defect wasn't checked systematically, but donors' levels deeper than 0.1 eV were 0.3 eV from measured ones on average, and anion vacancies' 0.5 eV; it binds localised holes less deeply than our study in r²SCAN, by up to 2 eV in the widest gaps."}, "notes": ["Charges from +4 to −4 were calculated, in a supercell of 80 atoms whose images lie 10.5 Å apart. There, at one mean-value k-point, away from Γ, VASP relaxed 77 defect structures with PBEsol, and then, with r²SCAN, the best at each charge that the defect held. A relaxation stops, often at its first step in the second functional, once it is predicted to gain under 4 meV more in the first or 8 meV in the second, and that gain is counted. One that runs out of steps may have up to 50 meV left. The size correction (after Kumagai and Oba) uses a static permittivity of 13 to 22 by axis.", "The remaining notes are on the crystal's structure and ground state.", "The gap of an oxide of Zn, Cd, In or tetravalent Sn in r²SCAN is often half the real one."], "caution": "Some of these results are doubtful; see the notes after them.", "values": {"stable_charges": null, "transition_levels": null}, "structure": {"cell": {"a": 5.27, "c": 14.02}, "sites": [["Zn", "6a", 0, 0, 0], ["Sn", "6a", 0, 0, 0.2179], ["O", "18b", 0.0358, 0.3569, 0.2876]], "relaxed_in": "r²SCAN", "starting_structure": "a calculated one from the Materials Project"}, "ground_state": {"method": "r²SCAN", "program": "our DFT code", "energy_above_hull_meV_per_atom": 32, "magnetic_order": "none"}, "notes_on_the_results": {"notes": ["VASP then ran HSE06 on ten of the defect's structures and on the perfect cell, with the atoms held. Those are the states that were stable in r²SCAN or might become so, and the hybrid hasn't tested any other charge. The valence-band top is the perfect cell's highest level, moved by r²SCAN's step from its k-point to the true top, and the gap of 3.1 eV is HSE06's by our DFT code. These values leave out spin–orbit coupling, which hardly changes the ground state's gap.", "Its levels in HSE06 aren't settled, since not every run finished soundly.", "Counting from the valence-band top, the study from r²SCAN's energies, in the same gap, has (+3/+1) at 0.96 eV; (+1/0) at 1.63 eV; (0/−3) unsettled at 2.04 eV; (−3/−4) at 2.45 eV. That study's energy at a charge of −3 isn't plain r²SCAN's, whose self-interaction tends to spread a carrier. The trapped hole's energy is taken from its orbital, as calculated in the same structure without that carrier. Not all of that study's levels are settled.", "These further numbers aren't settled. By HSE06's own states, at +4, +3, +1, 0, −1, −2, −3 and −4, (+4/+3) lies 0.02 eV above the valence-band top, (+3/+1) lies 0.40 eV above the valence-band top, (+1/0) lies 1.38 eV below the conduction-band bottom, (0/−3) lies 1.07 eV below the conduction-band bottom and (−3/−4) lies 0.89 eV below the conduction-band bottom.", "The remaining notes are on the crystal's structure and ground state.", "Only estimates put some other structures of this formula higher, so one may still be lower. They rest partly on a stored DFT result in VASP's r²SCAN+rVV10, shifted by a fit to the scale of our DFT code's r²SCAN, and partly on a structure that a learned potential relaxed, and DFT didn't."]}, "run_times": {"this_property": ["Our DFT code, r²SCAN single point (10 atoms, 108 k-points): 4 s on 4 vCPUs (AMD EPYC).", "Our DFT code, HSE06 single point (10 atoms, 108 k-points): 14 s on 16 vCPUs (Intel Xeon).", "Our DFT code, r²SCAN single point with band energies (10 atoms, 196 k-points, bands at 4 k-points): 5 s on 4 vCPUs (AMD EPYC).", "Our DFT code, r²SCAN DFPT Γ-point phonons, permittivity and Born charges with their ground state (10 atoms, 5×5×5 k-mesh, further k-points of its own for the field's response): 28 s on 16 vCPUs (AMD EPYC).", "pydefect, finite-size charge corrections, 92 runs: 2 to 3 s each on 4 vCPUs, summing to 3.3 min.", "Its runs, timed or not, include those on the perfect crystal, and the semilocal search for the defect's structures."]}}